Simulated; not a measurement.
{"formula": "CdZnTe2", "space_group": "R3m", "property": "relaxed structure and formation energy", "method": {"name": "r²SCAN+rVV10", "program": "dft", "known_error": "On compounds with a large volume per atom in our tests, it missed measured formation enthalpies by 0.06 eV per atom and volumes by 1.7% on average. Its competing phases and elements may have used one too. Put on one zero, their energies agreed within 0.13 meV per atom in nine of ten, but about one magnetic run in fifty ended in another state."}, "notes": ["A learned potential took the relaxation's first steps, and DFT finished it. No distortion of lower symmetry was looked for, except any that an order of spins or orbitals brings, so the crystal may be unstable against one.", "The values with spin–orbit coupling rest on a further run, with no atom moved. All the others leave it out.", "The hull is built from a list of measured and predicted phases of these elements, in the same method. Most of those were relaxed by a learned potential and then loosely by DFT, which in a few left the potential's cell as it was.", "A label such as Te1 counts that element's sites, in the structure's order.", "The formation energy is relative to hcp Cd, hcp Zn and trigonal Te.", "The relaxed crystal is itself among the listed phases, one from the Materials Project.", "The gap in r²SCAN+rVV10 is typically 20 to 30% too narrow, by our tests.", "With spin–orbit coupling a gap in r²SCAN+rVV10 is usually too narrow, so it needn't be nearer the real one than the gap without."], "values": {"formation_energy_eV_per_atom": -0.504, "energy_above_hull_meV_per_atom": 21, "cohesive_energy_eV_per_atom": 2.51, "band_gap_eV": 1.24, "gap_is_direct": true, "least_direct_gap_eV": 1.24, "density_g_per_cm3": 5.74, "volume_Å3_per_atom": 31.3, "magnetic_order": "none", "formation_energy_with_spin_orbit_eV_per_atom": -0.496, "band_gap_with_spin_orbit_eV": 0.97, "least_direct_gap_with_spin_orbit_eV": 0.97, "dimensions_of_bonding": 3, "is_polar": true, "nearest_neighbours_Å": {"Zn–Te": 2.63, "Cd–Te": 2.78}, "neighbours": {"Cd": "4 Te (3 at 2.78 and 1 at 2.81 Å) [CdTe₄ tetrahedron, angles 106 to 113°]", "Zn": "4 Te (1 at 2.63 and 3 at 2.69 Å) [ZnTe₄ tetrahedron]", "Te1": "3 Zn at 2.69 Å and 1 Cd at 2.81 Å", "Te2": "1 Zn at 2.63 Å and 3 Cd at 2.78 Å"}, "lowest_mixture_of_other_formulas": [{"formula": "CdTe", "space_group": "F-43m", "share_of_atoms": 0.5, "formation_energy_eV_per_atom": -0.517, "structure_is_from": "the Materials Project"}, {"formula": "ZnTe", "space_group": "F-43m", "share_of_atoms": 0.5, "formation_energy_eV_per_atom": -0.534, "structure_is_from": "the Materials Project"}], "energy_above_that_mixture_meV_per_atom": 21}, "structure": {"cell": {"a": 4.446, "c": 21.933}, "sites": [["Cd", "3a", 0, 0, 0], ["Zn", "3a", 0, 0, 0.4977], ["Te", "3a", 0, 0, 0.128], ["Te", "3a", 0, 0, 0.6176]], "relaxed_in": "r²SCAN+rVV10", "before_relaxation": {"source": "a calculated one from the Alexandria database", "space_group": "R3m", "cell": {"a": 4.515, "c": 22.265}, "sites": [["Cd", "3a", 0, 0, 0], ["Zn", "3a", 0, 0, 0.4981], ["Te", "3a", 0, 0, 0.1281], ["Te", "3a", 0, 0, 0.6181]]}}, "notes_on_the_results": {"notes": ["Through its 4 Te, Cd shares corners with 6 Cd (Cd–Te–Cd 106°) and 6 Zn. Through its 4 Te, Zn shares corners with 6 Cd and 6 Zn (Zn–Te–Zn 112°).", "Another structure of this formula, one from the Materials Project in space group I-42d, lies 18 meV per atom below the crystal. That structure has a formation energy of −0.522 eV per atom and 31.2 Å³ per atom, and is listed with 8 atoms in its primitive cell. On its own mesh of k-points, that structure's gap is 1.4 eV in r²SCAN+rVV10.", "No moments survive from a start with parallel spins.", "The band gap is direct, at Γ."]}, "run_times": {"relaxation_and_ground_state": ["The learned potential PET-MAD, first guess at the structure, which DFT may not use (4 atoms): 10 s on 4 vCPUs (Intel Xeon).", "r²SCAN+rVV10 single point, 3 runs (4 atoms): from 5 s (49 k-points) to 9 s (338 k-points) on 4 vCPUs (AMD EPYC), summing to 21 s.", "r²SCAN+rVV10 relaxation (4 atoms, 75 k-points, 4 steps): 8 s on 4 vCPUs (AMD EPYC).", "r²SCAN+rVV10 single point with band energies, 2 runs (4 atoms, 108 k-points): 7 s (bands at 3 k-points) and 11 s (bands at 68 k-points) on 4 vCPUs (AMD EPYC).", "r²SCAN+rVV10+SOC single point with band energies (4 atoms, 49 k-points, bands at 8 k-points): 9 s on 4 vCPUs (AMD EPYC).", "r²SCAN+rVV10+SOC single point with band energies (4 atoms, 49 k-points, with a search for the band edges over many further k-points): 5 s on 16 vCPUs (AMD EPYC).", "Together these used 5.7 vCPU-minutes."]}}